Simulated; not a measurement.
{"series": "Ions by the loss of NEt2 from MCl2(NEt2), in the gas", "what_changes": "the central atom, M", "about": "These values are gathered from the members' own records, and the series may have further members that aren't given here. A pair of members is compared in the methods that have both. The methods disagree on it if two put it in opposite orders, each by more than any stated margin, and it's otherwise too close to tell if one is within that margin. Signs are counted likewise. A percentage is null where the mean size is within the margin. Agreement between methods doesn't show that they're right.", "quantities": [{"quantity": "the threshold at 0 K of dissociative attachment, with the electron on what is lost, in eV", "methods_and_checks": ["A threshold is the least energy that an electron has to bring for the parts at rest, with no barrier or resonance calculated, and a negative one means that the step gives out energy. Single points in PySCF, in a triple-zeta basis with diffuse functions (quadruple zeta for CCSD(T)), on ωB97X-D3(BJ) structures, with a shared spin–orbit shift and, unless the value is vertical, zero-point energy. A member may never have been made. Each ion has the lowest form that any start reached. Other isomers weren't searched for, and may lie lower. Thresholds of attachment aren't checked against measurements."], "members": [{"member": "e⁻ + ScCl2(NEt2) → ScCl2 + NEt2⁻", "note": "ScCl2(NEt2) has 1 further Sc–C contact at a bonding distance (2.62 Å). ωB97M-V is 0.51 eV from CCSD(T) for this value, so the main value is unsure.", "ωB97M-V": 3.15, "PBE0-D3(BJ)": 3.3, "r²SCAN-D4": 3.2, "B2GP-PLYP-D3(BJ)": 3.48, "CCSD(T)": 3.66}, {"member": "e⁻ + YCl2(NEt2) → YCl2 + NEt2⁻", "note": "YCl2(NEt2) has 2 further Y–C contacts at a bonding distance (2.93, 2.98 Å).", "ωB97M-V": 3.18, "PBE0-D3(BJ)": 3.09, "r²SCAN-D4": 3.02, "B2GP-PLYP-D3(BJ)": 3.18, "CCSD(T)": 3.18}, {"member": "e⁻ + LaCl2(NEt2) → LaCl2 + NEt2⁻", "ωB97M-V": 3.13, "PBE0-D3(BJ)": 3.02, "r²SCAN-D4": 2.88, "B2GP-PLYP-D3(BJ)": 3.1, "CCSD(T)": 3.11}, {"member": "e⁻ + TiCl2(NEt2) → TiCl2 + NEt2⁻", "ωB97M-V": 2.64, "PBE0-D3(BJ)": 2.77, "r²SCAN-D4": 2.85, "B2GP-PLYP-D3(BJ)": 2.85}, {"member": "e⁻ + ZrCl2(NEt2) → ZrCl2 + NEt2⁻", "ωB97M-V": 3.42, "PBE0-D3(BJ)": 3.42, "r²SCAN-D4": 3.34, "B2GP-PLYP-D3(BJ)": 3.57}, {"member": "e⁻ + HfCl2(NEt2) → HfCl2 + NEt2⁻", "note": "In the reference determinant of B2GP-PLYP-D3(BJ), HfCl2 is a mixture of spins (⟨S²⟩ is 0.64, against 0.00 for a pure singlet), which makes B2GP-PLYP-D3(BJ) less sure.", "ωB97M-V": 3.26, "PBE0-D3(BJ)": 3.5, "r²SCAN-D4": 3.52, "B2GP-PLYP-D3(BJ)": 3.54}, {"member": "e⁻ + BCl2(NEt2) → BCl2 + NEt2⁻", "ωB97M-V": 4.76, "PBE0-D3(BJ)": 4.59, "r²SCAN-D4": 4.34, "B2GP-PLYP-D3(BJ)": 4.68, "CCSD(T)": 4.68}, {"member": "e⁻ + AlCl2(NEt2) → AlCl2 + NEt2⁻", "ωB97M-V": 3.35, "PBE0-D3(BJ)": 3.16, "r²SCAN-D4": 3.04, "B2GP-PLYP-D3(BJ)": 3.32, "CCSD(T)": 3.32}, {"member": "e⁻ + GaCl2(NEt2) → GaCl2 + NEt2⁻", "ωB97M-V": 2.45, "PBE0-D3(BJ)": 2.4, "r²SCAN-D4": 2.27, "B2GP-PLYP-D3(BJ)": 2.58}, {"member": "e⁻ + InCl2(NEt2) → InCl2 + NEt2⁻", "ωB97M-V": 1.72, "PBE0-D3(BJ)": 1.63, "r²SCAN-D4": 1.49, "B2GP-PLYP-D3(BJ)": 1.77}, {"member": "e⁻ + SiCl2(NEt2) → SiCl2 + NEt2⁻", "ωB97M-V": 1.43, "PBE0-D3(BJ)": 1.72, "r²SCAN-D4": 1.7, "B2GP-PLYP-D3(BJ)": 1.66, "CCSD(T)": 1.55}, {"member": "e⁻ + GeCl2(NEt2) → GeCl2 + NEt2⁻", "ωB97M-V": 0.47, "PBE0-D3(BJ)": 0.65, "r²SCAN-D4": 0.62, "B2GP-PLYP-D3(BJ)": 0.65}, {"member": "e⁻ + SnCl2(NEt2) → SnCl2 + NEt2⁻", "ωB97M-V": 0.39, "PBE0-D3(BJ)": 0.48, "r²SCAN-D4": 0.48, "B2GP-PLYP-D3(BJ)": 0.41}, {"member": "e⁻ + PCl2(NEt2) → PCl2 + NEt2⁻", "ωB97M-V": 2.46, "PBE0-D3(BJ)": 2.36, "r²SCAN-D4": 2.16, "B2GP-PLYP-D3(BJ)": 2.42, "CCSD(T)": 2.42}, {"member": "e⁻ + AsCl2(NEt2) → AsCl2 + NEt2⁻", "ωB97M-V": 1.86, "PBE0-D3(BJ)": 1.85, "r²SCAN-D4": 1.7, "B2GP-PLYP-D3(BJ)": 1.92, "CCSD(T)": 1.9}, {"member": "e⁻ + SbCl2(NEt2) → SbCl2 + NEt2⁻", "ωB97M-V": 1.69, "PBE0-D3(BJ)": 1.7, "r²SCAN-D4": 1.55, "B2GP-PLYP-D3(BJ)": 1.78, "CCSD(T)": 1.74}], "agreement": {"margin": 0.05, "all methods": {"on_each_member's_sign": {"agree": 16, "disagree": 0}, "on_each_pair's_order": {"agree": 107, "disagree": 5, "too_close_to_tell": 8}}, "PBE0-D3(BJ) against ωB97M-V": {"on_each_member's_sign": {"agree": 16, "disagree": 0}, "on_each_pair's_order": {"agree": 110, "disagree": 4, "too_close_to_tell": 6}, "mean_difference": 0.0175, "mean_absolute_difference_as_percent_of_the_mean_size": 4.8, "mean_absolute_difference_in_changes_between_members_as_percent_of_their_mean_size": 13.0}, "r²SCAN-D4 against ωB97M-V": {"on_each_member's_sign": {"agree": 16, "disagree": 0}, "on_each_pair's_order": {"agree": 107, "disagree": 5, "too_close_to_tell": 8}, "mean_difference": -0.075, "mean_absolute_difference_as_percent_of_the_mean_size": 8.3, "mean_absolute_difference_in_changes_between_members_as_percent_of_their_mean_size": 19.4}, "B2GP-PLYP-D3(BJ) against ωB97M-V": {"on_each_member's_sign": {"agree": 16, "disagree": 0}, "on_each_pair's_order": {"agree": 112, "disagree": 2, "too_close_to_tell": 6}, "mean_difference": 0.0969, "mean_absolute_difference_as_percent_of_the_mean_size": 4.9, "mean_absolute_difference_in_changes_between_members_as_percent_of_their_mean_size": 11.1}, "CCSD(T) against ωB97M-V": {"on_each_member's_sign": {"agree": 9, "disagree": 0}, "on_each_pair's_order": {"agree": 32, "disagree": 1, "too_close_to_tell": 3}, "mean_difference": 0.0611, "mean_absolute_difference_as_percent_of_the_mean_size": 3.6, "mean_absolute_difference_in_changes_between_members_as_percent_of_their_mean_size": 14.1}}}, {"quantity": "the threshold at 0 K of dissociative ionisation, in eV", "methods_and_checks": ["A threshold is the least energy that an electron has to bring for the parts at rest, with no barrier or resonance calculated, and a negative one means that the step gives out energy. Single points in PySCF, in a triple-zeta basis with diffuse functions (quadruple zeta for CCSD(T)), on ωB97X-D3(BJ) structures, with a shared spin–orbit shift and, unless the value is vertical, zero-point energy. A member may never have been made. Each ion has the lowest form that any start reached. Other isomers weren't searched for, and may lie lower. The check that follows covers only the members that are marked as within it. On 16 measured thresholds of dissociative ionisation (of halomethanes, three hydrides and three carbonyls), ωB97M-V is off by a mean of 0.25 eV (2.1%), which passes the limit of 3% that was set beforehand, as do its trends."], "members": [{"member": "e⁻ + ScCl2(NEt2) → ScCl2⁺ + NEt2 + 2 e⁻", "note": "ScCl2(NEt2) has 1 further Sc–C contact at a bonding distance (2.62 Å).", "ωB97M-V": 10.98, "PBE0-D3(BJ)": 10.89, "r²SCAN-D4": 10.74, "B2GP-PLYP-D3(BJ)": 11.16, "CCSD(T)": 11.31}, {"member": "e⁻ + YCl2(NEt2) → YCl2⁺ + NEt2 + 2 e⁻", "note": "YCl2(NEt2) has 2 further Y–C contacts at a bonding distance (2.93, 2.98 Å).", "ωB97M-V": 10.4, "PBE0-D3(BJ)": 10.25, "r²SCAN-D4": 10.14, "B2GP-PLYP-D3(BJ)": 10.48, "CCSD(T)": 10.56}, {"member": "e⁻ + LaCl2(NEt2) → LaCl2⁺ + NEt2 + 2 e⁻", "ωB97M-V": 9.65, "PBE0-D3(BJ)": 9.54, "r²SCAN-D4": 9.42, "B2GP-PLYP-D3(BJ)": 9.73, "CCSD(T)": 9.78}, {"member": "e⁻ + ZrCl2(NEt2) → ZrCl2⁺ + NEt2 + 2 e⁻", "ωB97M-V": 11.28, "PBE0-D3(BJ)": 11.23, "r²SCAN-D4": 11.14, "B2GP-PLYP-D3(BJ)": 11.47}, {"member": "e⁻ + HfCl2(NEt2) → HfCl2⁺ + NEt2 + 2 e⁻", "ωB97M-V": 11.58, "PBE0-D3(BJ)": 11.48, "r²SCAN-D4": 11.47, "B2GP-PLYP-D3(BJ)": 11.67}, {"member": "e⁻ + BCl2(NEt2) → BCl2⁺ + NEt2 + 2 e⁻", "ωB97M-V": 12.62, "PBE0-D3(BJ)": 12.61, "r²SCAN-D4": 12.42, "B2GP-PLYP-D3(BJ)": 12.65, "CCSD(T)": 12.76}, {"member": "e⁻ + AlCl2(NEt2) → AlCl2⁺ + NEt2 + 2 e⁻", "ωB97M-V": 11.74, "PBE0-D3(BJ)": 11.67, "r²SCAN-D4": 11.6, "B2GP-PLYP-D3(BJ)": 11.8, "CCSD(T)": 11.87}, {"member": "e⁻ + GaCl2(NEt2) → GaCl2⁺ + NEt2 + 2 e⁻", "ωB97M-V": 11.23, "PBE0-D3(BJ)": 11.16, "r²SCAN-D4": 11.14, "B2GP-PLYP-D3(BJ)": 11.35}, {"member": "e⁻ + InCl2(NEt2) → InCl2⁺ + NEt2 + 2 e⁻", "ωB97M-V": 10.47, "PBE0-D3(BJ)": 10.35, "r²SCAN-D4": 10.33, "B2GP-PLYP-D3(BJ)": 10.57}, {"member": "e⁻ + SiCl2(NEt2) → SiCl2⁺ + NEt2 + 2 e⁻", "ωB97M-V": 11.72, "PBE0-D3(BJ)": 11.76, "r²SCAN-D4": 11.63, "B2GP-PLYP-D3(BJ)": 11.83, "CCSD(T)": 11.91}, {"member": "e⁻ + GeCl2(NEt2) → GeCl2⁺ + NEt2 + 2 e⁻", "ωB97M-V": 11.26, "PBE0-D3(BJ)": 11.25, "r²SCAN-D4": 11.22, "B2GP-PLYP-D3(BJ)": 11.4}, {"member": "e⁻ + SnCl2(NEt2) → SnCl2⁺ + NEt2 + 2 e⁻", "ωB97M-V": 10.99, "PBE0-D3(BJ)": 10.91, "r²SCAN-D4": 10.9, "B2GP-PLYP-D3(BJ)": 11.05}, {"member": "e⁻ + PCl2(NEt2) → PCl2⁺ + NEt2 + 2 e⁻", "ωB97M-V": 11.61, "PBE0-D3(BJ)": 11.63, "r²SCAN-D4": 11.45, "B2GP-PLYP-D3(BJ)": 11.69, "CCSD(T)": 11.74}, {"member": "e⁻ + AsCl2(NEt2) → AsCl2⁺ + NEt2 + 2 e⁻", "ωB97M-V": 11.12, "PBE0-D3(BJ)": 11.1, "r²SCAN-D4": 10.96, "B2GP-PLYP-D3(BJ)": 11.2, "CCSD(T)": 11.24}, {"member": "e⁻ + SbCl2(NEt2) → SbCl2⁺ + NEt2 + 2 e⁻", "ωB97M-V": 10.69, "PBE0-D3(BJ)": 10.61, "r²SCAN-D4": 10.48, "B2GP-PLYP-D3(BJ)": 10.73, "CCSD(T)": 10.76}], "agreement": {"margin": 0.05, "all methods": {"on_each_member's_sign": {"agree": 15, "disagree": 0}, "on_each_pair's_order": {"agree": 97, "disagree": 3, "too_close_to_tell": 5}}, "PBE0-D3(BJ) against ωB97M-V": {"on_each_member's_sign": {"agree": 15, "disagree": 0}, "on_each_pair's_order": {"agree": 98, "disagree": 0, "too_close_to_tell": 7}, "mean_difference": -0.06, "mean_absolute_difference_as_percent_of_the_mean_size": 0.6, "mean_absolute_difference_in_changes_between_members_as_percent_of_their_mean_size": 8.0}, "r²SCAN-D4 against ωB97M-V": {"on_each_member's_sign": {"agree": 15, "disagree": 0}, "on_each_pair's_order": {"agree": 99, "disagree": 0, "too_close_to_tell": 6}, "mean_difference": -0.153, "mean_absolute_difference_as_percent_of_the_mean_size": 1.4, "mean_absolute_difference_in_changes_between_members_as_percent_of_their_mean_size": 9.6}, "B2GP-PLYP-D3(BJ) against ωB97M-V": {"on_each_member's_sign": {"agree": 15, "disagree": 0}, "on_each_pair's_order": {"agree": 98, "disagree": 0, "too_close_to_tell": 7}, "mean_difference": 0.096, "mean_absolute_difference_as_percent_of_the_mean_size": 0.9, "mean_absolute_difference_in_changes_between_members_as_percent_of_their_mean_size": 6.6}, "CCSD(T) against ωB97M-V": {"on_each_member's_sign": {"agree": 9, "disagree": 0}, "on_each_pair's_order": {"agree": 34, "disagree": 1, "too_close_to_tell": 1}, "mean_difference": 0.156, "mean_absolute_difference_as_percent_of_the_mean_size": 1.4, "mean_absolute_difference_in_changes_between_members_as_percent_of_their_mean_size": 7.1}}}, {"quantity": "the threshold at 0 K of dissociative attachment, with the electron on what remains, in eV", "methods_and_checks": ["A threshold is the least energy that an electron has to bring for the parts at rest, with no barrier or resonance calculated, and a negative one means that the step gives out energy. Single points in PySCF, in a triple-zeta basis with diffuse functions (quadruple zeta for CCSD(T)), on ωB97X-D3(BJ) structures, with a shared spin–orbit shift and, unless the value is vertical, zero-point energy. A member may never have been made. Each ion has the lowest form that any start reached. Other isomers weren't searched for, and may lie lower. Thresholds of attachment aren't checked against measurements."], "members": [{"member": "e⁻ + ScCl2(NEt2) → ScCl2⁻ + NEt2", "note": "ScCl2(NEt2) has 1 further Sc–C contact at a bonding distance (2.62 Å). ωB97M-V is 0.39 eV from CCSD(T) for this value, so the main value is unsure. In the reference determinant of CCSD(T), ScCl2⁻ is a mixture of spins (⟨S²⟩ is 0.34, against 0.00 for a pure singlet), which makes CCSD(T) less sure.", "ωB97M-V": 2.24, "PBE0-D3(BJ)": 2.38, "r²SCAN-D4": 2.36, "B2GP-PLYP-D3(BJ)": 2.52, "CCSD(T)": 2.63}, {"member": "e⁻ + YCl2(NEt2) → YCl2⁻ + NEt2", "note": "YCl2(NEt2) has 2 further Y–C contacts at a bonding distance (2.93, 2.98 Å).", "ωB97M-V": 2.25, "PBE0-D3(BJ)": 2.31, "r²SCAN-D4": 2.43, "B2GP-PLYP-D3(BJ)": 2.33, "CCSD(T)": 2.28}, {"member": "e⁻ + LaCl2(NEt2) → LaCl2⁻ + NEt2", "ωB97M-V": 2.51, "PBE0-D3(BJ)": 2.48, "r²SCAN-D4": 2.29, "B2GP-PLYP-D3(BJ)": 2.5, "CCSD(T)": 2.39}, {"member": "e⁻ + ZrCl2(NEt2) → ZrCl2⁻ + NEt2", "ωB97M-V": 2.52, "PBE0-D3(BJ)": 2.73, "r²SCAN-D4": 2.61, "B2GP-PLYP-D3(BJ)": 2.77}, {"member": "e⁻ + HfCl2(NEt2) → HfCl2⁻ + NEt2", "ωB97M-V": 2.67, "PBE0-D3(BJ)": 2.8, "r²SCAN-D4": 2.88, "B2GP-PLYP-D3(BJ)": 2.86}, {"member": "e⁻ + BCl2(NEt2) → BCl2⁻ + NEt2", "ωB97M-V": 3.99, "PBE0-D3(BJ)": 4.0, "r²SCAN-D4": 3.85, "B2GP-PLYP-D3(BJ)": 4.12, "CCSD(T)": 3.98}, {"member": "e⁻ + AlCl2(NEt2) → AlCl2⁻ + NEt2", "ωB97M-V": 1.58, "PBE0-D3(BJ)": 1.51, "r²SCAN-D4": 1.55, "B2GP-PLYP-D3(BJ)": 1.74, "CCSD(T)": 1.7}, {"member": "e⁻ + GaCl2(NEt2) → GaCl2⁻ + NEt2", "ωB97M-V": 0.0, "PBE0-D3(BJ)": 0.0, "r²SCAN-D4": -0.07, "B2GP-PLYP-D3(BJ)": 0.21}, {"member": "e⁻ + InCl2(NEt2) → InCl2⁻ + NEt2", "ωB97M-V": -0.93, "PBE0-D3(BJ)": -1.0, "r²SCAN-D4": -1.1, "B2GP-PLYP-D3(BJ)": -0.91}, {"member": "e⁻ + SiCl2(NEt2) → SiCl2⁻ + NEt2", "ωB97M-V": 1.02, "PBE0-D3(BJ)": 1.0, "r²SCAN-D4": 0.96, "B2GP-PLYP-D3(BJ)": 1.17, "CCSD(T)": 1.12}, {"member": "e⁻ + GeCl2(NEt2) → GeCl2⁻ + NEt2", "ωB97M-V": -0.29, "PBE0-D3(BJ)": -0.25, "r²SCAN-D4": -0.3, "B2GP-PLYP-D3(BJ)": -0.11}, {"member": "e⁻ + SnCl2(NEt2) → SnCl2⁻ + NEt2", "ωB97M-V": -0.55, "PBE0-D3(BJ)": -0.55, "r²SCAN-D4": -0.58, "B2GP-PLYP-D3(BJ)": -0.48}, {"member": "e⁻ + PCl2(NEt2) → PCl2⁻ + NEt2", "ωB97M-V": 1.49, "PBE0-D3(BJ)": 1.46, "r²SCAN-D4": 1.34, "B2GP-PLYP-D3(BJ)": 1.56, "CCSD(T)": 1.52}, {"member": "e⁻ + AsCl2(NEt2) → AsCl2⁻ + NEt2", "note": "The methods disagree on the spin of AsCl2⁻: the triplet is lower in r²SCAN-D4, by up to 0.04 eV. The relaxed AsCl2⁻ is taken as the singlet in every method.", "ωB97M-V": 0.75, "PBE0-D3(BJ)": 0.77, "r²SCAN-D4": 0.69, "B2GP-PLYP-D3(BJ)": 0.89, "CCSD(T)": 0.84}, {"member": "e⁻ + SbCl2(NEt2) → SbCl2⁻ + NEt2", "note": "The methods disagree on the spin of SbCl2⁻: the triplet is lower in PBE0-D3(BJ) and r²SCAN-D4, by up to 0.10 eV. The relaxed SbCl2⁻ is taken as the singlet in every method.", "ωB97M-V": 0.47, "PBE0-D3(BJ)": 0.49, "r²SCAN-D4": 0.42, "B2GP-PLYP-D3(BJ)": 0.62, "CCSD(T)": 0.59}], "agreement": {"margin": 0.05, "all methods": {"on_each_member's_sign": {"agree": 14, "disagree": 1}, "on_each_pair's_order": {"agree": 100, "disagree": 3, "too_close_to_tell": 2}}, "PBE0-D3(BJ) against ωB97M-V": {"on_each_member's_sign": {"agree": 14, "disagree": 0, "too_close_to_tell": 1}, "on_each_pair's_order": {"agree": 102, "disagree": 0, "too_close_to_tell": 3}, "mean_difference": 0.0273, "mean_absolute_difference_as_percent_of_the_mean_size": 3.7, "mean_absolute_difference_in_changes_between_members_as_percent_of_their_mean_size": 5.3}, "r²SCAN-D4 against ωB97M-V": {"on_each_member's_sign": {"agree": 14, "disagree": 0, "too_close_to_tell": 1}, "on_each_pair's_order": {"agree": 101, "disagree": 2, "too_close_to_tell": 2}, "mean_difference": -0.026, "mean_absolute_difference_as_percent_of_the_mean_size": 6.8, "mean_absolute_difference_in_changes_between_members_as_percent_of_their_mean_size": 8.8}, "B2GP-PLYP-D3(BJ) against ωB97M-V": {"on_each_member's_sign": {"agree": 14, "disagree": 0, "too_close_to_tell": 1}, "on_each_pair's_order": {"agree": 102, "disagree": 0, "too_close_to_tell": 3}, "mean_difference": 0.138, "mean_absolute_difference_as_percent_of_the_mean_size": 9.0, "mean_absolute_difference_in_changes_between_members_as_percent_of_their_mean_size": 5.7}, "CCSD(T) against ωB97M-V": {"on_each_member's_sign": {"agree": 9, "disagree": 0}, "on_each_pair's_order": {"agree": 34, "disagree": 1, "too_close_to_tell": 1}, "mean_difference": 0.0833, "mean_absolute_difference_as_percent_of_the_mean_size": 6.2, "mean_absolute_difference_in_changes_between_members_as_percent_of_their_mean_size": 11.9}}}]}